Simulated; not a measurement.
{"formula": "K2CoPt2O6", "space_group": "C2/m", "property": "magnetic ordering temperature, exchange couplings and magnons", "method": {"name": "r²SCAN+U (U = 2.3 eV on Co) fit to collinear orders' energies, with a classical Monte Carlo", "program": "The DFT code and UppASD 6.0.2", "known_error": "On oxides and fluorides with a U it was mostly too low, and came within a quarter of the measured ordering temperature for 7 of 9 in our first test but only 1 of 11 in a second, where it gave 0.1 to 2 times the measured one, and it was far too high for a ferromagnetic iodide."}, "notes": ["These values belong to the calculated collinear order, which may well not be the real one, and another order would have others.", "The couplings are from the energies of collinear orders, with the relaxed crystal held. 10 runs were made, in cells of up to 22 atoms. The k-meshes have 30 to 45 points.", "They are fitted to E = −Σ J e·e over pairs of unit vectors, so a positive J favours parallel spins. There are 5 couplings, out to 7.7 Å, which take in those of longer bonds. They have as many terms as there are energies, so nothing tests the fit.", "The model leaves out anisotropy, which can hold a collinear order against a small gain.", "The Curie–Weiss temperature is much rougher than an ordering temperature, and can have the wrong sign where couplings compete.", "A coupling's neighbours are the number of such pairs that an atom of its first site has, on average.", "With the same couplings, quantum spins S would have mean-field and Curie–Weiss temperatures (S + 1)/S times as large as these classical ones.", "With a U the couplings and magnons may still be too strong. Classical spins order too low, which can hide that in the temperature.", "The values leave out spin–orbit coupling.", "The remaining notes are on the crystal's structure and ground state.", "In our tests on oxides, the gap in r²SCAN with a U missed measured ones by 0.5 eV on average, and was about as often too wide as too narrow.", "r²SCAN+U can choose the wrong magnetic order, or give one to a crystal that really has none."], "caution": "Some of these results are doubtful; see the notes after them.", "values": {"curie_temperature_K": null, "mean_field_temperature_K": null, "curie_weiss_temperature_K": 0.9, "model_keeps_the_order": false, "magnon_bandwidth_meV": null, "mean_spins_with_what_they_induce_μB": {"Co": 3.0}, "chief_couplings": [{"pair": "Co–Co", "distance_Å": 5.41, "neighbours": 2, "J_meV": 0.02}, {"pair": "Co–Co", "distance_Å": 5.43, "neighbours": 4, "J_meV": 0.05}, {"pair": "Co–Co", "distance_Å": 6.24, "neighbours": 2, "J_meV": 0.01}, {"pair": "Co–Co", "distance_Å": 7.01, "neighbours": 2, "J_meV": -0.01}, {"pair": "Co–Co", "distance_Å": 7.67, "neighbours": 4, "J_meV": 0.0}]}, "structure": {"cell": {"a": 5.405, "b": 9.417, "c": 6.237, "beta": 106.33}, "sites": [["K", "4g", 0, 0.1645, 0], ["Co", "2c", 0, 0, 0.5], ["Pt", "4h", 0, 0.334, 0.5], ["O", "4i", 0.2889, 0, 0.3323], ["O", "8j", 0.2247, 0.1719, 0.6665]], "relaxed_in": "r²SCAN+U (U = 2.3 eV on Co)", "starting_structure": "a calculated one from the Alexandria database"}, "ground_state": {"method": "r²SCAN+U", "program": "dft", "energy_above_hull_meV_per_atom": 0, "magnetic_order": "ferromagnetic", "kind_of_order_is_decided_in_this_method": false}, "notes_on_the_results": {"notes": ["All of one atom's couplings add up to: Co +0.23 meV.", "Cooled in UppASD, the model ends in another collinear order, 0.01 meV per spin below this order. That gain is 9.0% of the cooled state's energy. In that state the Co–Co pairs at 6.24 Å that are parallel in this order have a mean cosine of −1.00, and the Co–Co pairs at 7.01 Å that are parallel in this order have a mean cosine of −1.00.", "In a classical Monte Carlo (UppASD) the cooled state orders at 0.62 K, against 0.99 K in mean field. Since that state isn't the collinear order that was calculated, neither of its temperatures is given as a value.", "The remaining notes are on the crystal's structure and ground state.", "The magnetic order is undecided, since the lowest states are too close to rank with confidence."]}, "run_times": {"this_property": ["r²SCAN+U single point, 2 runs (22 atoms, 30 k-points, spin-polarised): 44 to 46 s each on 4 vCPUs (Intel Xeon).", "r²SCAN+U single point, 8 runs (22 atoms, spin-polarised): from 8 s (40 k-points) to 23 s (36 k-points) on 16 vCPUs, summing to 2.0 min.", "UppASD, classical Heisenberg Monte Carlo temperature scan with the model's ground state (1 spin and 7 couplings per cell, supercells of some thousands of spins): 18 s on 16 vCPUs (AMD EPYC).", "Together these used 43 vCPU-minutes."]}}